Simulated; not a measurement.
{"formula": "K2NaPaTe4", "space_group": "P2/m", "property": "refractive index and optical absorption", "method": {"name": "r²SCAN+rVV10 by independent particles, moved to HSE06's gap, without excitons, local fields, phonons or spin–orbit coupling", "program": "dft", "known_error": "In our tests on 54 crystals with direct gaps over 1.2 eV, it missed the refractive index measured below the gap by 3% on average, while Abbe numbers were about a quarter too high, and absorption near the edge was often only half the measured."}, "notes": ["If p, d or f levels of Pa and Te form a band edge, spin–orbit coupling mixes them, which can brighten a weak or forbidden transition, though not one that parity forbids, and can shrink the spread between polarisations. r²SCAN+rVV10 misplaces the f levels of Pa, so the transitions from or to them are unreliable.", "The onsets share the error of HSE06's gap. In our three tests on gaps that end in an empty f level, HSE06 without spin–orbit coupling lay 0 to 1.1 eV above the measured optical gap.", "Coordinates of k are in the reciprocal axes of the conventional cell.", "The remaining notes are on the crystal's structure and ground state.", "Few compounds of Pa have been made, so a missing competing phase is likelier than usual.", "Without spin–orbit coupling, a narrow gap in r²SCAN+rVV10 of a compound of Sb, Te, Hg or Tl can be too wide as well as too narrow.", "With spin–orbit coupling a gap in r²SCAN+rVV10 is usually too narrow, so it needn't be nearer the real one than the gap without."], "caution": "Some of these results are doubtful; see the notes after them.", "structure": {"cell": {"a": 7.843, "b": 4.575, "c": 8.37, "beta": 107.63}, "sites": [["K", "1a", 0, 0, 0], ["K", "1e", 0.5, 0.5, 0], ["Na", "1f", 0, 0.5, 0.5], ["Pa", "1g", 0.5, 0, 0.5], ["Te", "2m", 0.2618, 0, 0.7105], ["Te", "2n", 0.2784, 0.5, 0.2922]], "relaxed_in": "r²SCAN+rVV10", "starting_structure": "a calculated one from the Alexandria database"}, "values": {"refractive_index_at_long_wavelengths": 2.48, "electronic_permittivity": 6.17, "refractive_index_at_589_nm": 2.96, "refractive_index_at_589_nm_by_polarisation": {"at 46° from c": 2.63, "along b": 2.93, "at 28° from a": 3.36}, "birefringence_at_long_wavelengths": 0.296, "birefringence_at_589_nm": 0.732, "abbe_number": null, "onset_of_direct_absorption_at_1_per_μm_eV": 1.89, "onset_above_band_gap_eV": 0.23, "onset_of_direct_absorption_at_10_per_μm_eV": 2.09, "direct_absorption_at_589_nm_per_μm": 11, "efficiency_of_an_ideal_solar_cell_0.5_μm_thick_by_direct_absorption_percent": 21.9}, "ground_state": {"method": "r²SCAN+rVV10", "program": "dft", "energy_above_hull_meV_per_atom": 19, "magnetic_order": "none"}, "notes_on_the_results": {"notes": ["Every transition is moved up by 0.73 eV, which makes the least direct gap 1.83 eV, as in HSE06. The band gap in HSE06 is 1.66 eV, and without phonons nothing is absorbed between the two.", "The transition across r²SCAN+rVV10's least direct gap, at a point near k = (0.29, 0, −0.38), is forbidden or nearly so: its Kane energy 2|p|²/m is under 0.01 eV. The first transition at that point whose mean Kane energy is 1 eV or more lies 1.61 eV higher.", "Some polarisation reaches 1 per μm at 1.86 eV, and at 2.06 eV all of them do, a spread of 0.20 eV. The first polarisation lies at 6° from a and the last at 34° from c, 68° apart.", "Up to 9 eV, the mean ε₂, smoothed by 0.1 eV, has peaks of 5.2 at 2.7 eV, 4.6 at 3.4 eV, 7.9 at 4.3 eV and 6.3 at 6.7 eV.", "Light of 589 nm lies above the direct gap, so the index there is the real part of a complex one, which we haven't tested and which can change fast with the wavelength. The mean index rises by 0.0832 from 656 to 486 nm, for an Abbe number of 23.3, which doesn't count, since the crystal absorbs at or near those wavelengths.", "Sunlight (AM1.5G) offers 23.7 mA/cm² above the band gap of 1.66 eV, of which a film 500 nm thick on a mirror, with no reflection at its front, absorbs 17.6 by direct transitions. With only the radiative loss of a perfect absorber with that gap, a film's efficiency would be 21.9%.", "Spin–orbit coupling, which is left out, narrows the least direct gap by 0.18 eV, and may move the onsets by as much."]}, "run_times": {"this_property": ["HSE06 single point with band energies (8 atoms, 54 k-points, bands at 9 k-points): 79 s on 16 vCPUs (AMD EPYC).", "r²SCAN+rVV10 single point with independent-particle optics (8 atoms, 120 k-points, 60-point k-mesh for the optics, 113 bands, k·p interpolation between the k-points): 1.7 min on 4 vCPUs (Intel Xeon).", "r²SCAN+rVV10 single point with independent-particle optics (8 atoms, 120 k-points, 1 k-point for the optics, 27 empty bands): 68 s on 4 vCPUs (Intel Xeon).", "Together these used 32 vCPU-minutes."]}}